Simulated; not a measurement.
{"property": "adsorption energy", "adsorbate": "HNEt2", "adsorbate_name": "diethylamine", "adsorbate_formula": "C4H11N", "surface": "bare CoSi₂(111), ending in a Si–Co–Si trilayer", "series": ["Adsorption of the secondary amines on bare CoSi₂(111), ending in a Si–Co–Si trilayer, changing the alkyl groups", "Adsorption of HNEt2 on bare silicides and aluminides, changing the compound"], "definition": "The energy of the slab with one adsorbate, less those of the relaxed clean slab and the free adsorbate, so that a negative one means binding. It has no zero-point, thermal or spin–orbit term.", "method": "Plane-wave PAW DFT, with a dipole correction and Gaussian smearing of 0.2 eV, extrapolated to none. r²SCAN+rVV10 relaxed the slabs at a cutoff of 570 eV with a shifted 3×3 mesh. rev-vdW-DF2 and vdW-DF2 each relaxed the lowest structure and its references again, with no search of its own (so a looser form may be lower in it) and with the slab scaled to its own lattice, at 510 eV (570 for vdW-DF2). The free adsorbate is in a box, at Γ with 0.01 eV of smearing, relaxed from a conformer that the learned potential OrbMol chose. The DFT code's cutoffs are the middle of a smooth edge, and its single points have its search for lower electronic states. The slab's runs have no spin.", "slab": "The slab was cut from the bulk crystal, with 3 Si–Co–Si trilayers. The lowest is held at the bulk's places. Its cell has 54 Si and 27 Co, and one adsorbate on one side, which is 0.91 per nm².", "search": "The learned potential PET-MAD with D3 and another learned potential proposed poses from 240 starts and 48 further moves. DFT took a few steps in 10 trials, and went on to relax 5. The search was for the whole molecule, and didn't look for its reactions, whose products may lie much lower. Starts were put in contact, so a barrier may lie between the gas and a structure here.", "known_errors": "This sort of face wasn't checked against measurements. On others r²SCAN+rVV10 mostly bound small adsorbates too strongly, with mean errors of 23% for atoms, radicals and CO on bare metals, 31% for other molecules there and 41% on bare conducting compounds. Against the RPA on its own structures, on Cu, Ru, Mo and TiN, r²SCAN+rVV10 bound molecules more strongly by 0.42 eV on average (44%, in 38 cases), and atoms and radicals by 0.45 eV (12%, in 17). rev-vdW-DF2 did so by 21% and 13%. In 70 random cases, two searches that were at least as thorough as this one differed by over 0.05 eV in five (by up to 1.2 eV, or about 50%), and in a sixth only one of them found a minimum with the molecule whole. So a lower structure is missed in a few per cent or more. In 25 cases, 1.3 to 2 times the area moved the energy by 0.02 eV on average (1%), and 0.19 at most. On ten metallic faces two more held layers moved CO's and O's energies by 0.06 eV on average (2%), and by 0.13 at most.", "adsorption_energy_eV": {"r²SCAN+rVV10": -1.56, "rev-vdW-DF2": -1.35, "vdW-DF2": -0.83}, "agreement": "The 3 functionals agree on the sign. They span 0.73 eV, or 47% of r²SCAN+rVV10's value.", "log10_of_the_desorption_rate_per_s": {"about": "Only an estimate, which takes the binding energy for the barrier. Its prefactor of 1e16 per second is assumed, and could be off by two or three powers of ten. Each 0.1 eV of error in the energy is about another, and r²SCAN+rVV10 mostly binds too strongly, so the true rate is probably higher, and may lie outside the range. A reaction may come first.", "150 °C": {"r²SCAN+rVV10": -3, "range_over_the_functionals": [-3, 6]}, "300 °C": {"r²SCAN+rVV10": 2, "range_over_the_functionals": [2, 9]}}, "in_r²SCAN+rVV10": {"geometry": {"about": "A bond here is a distance within 0.4 Å of the sum of two covalent radii, or 0.3 Å with H.", "binding": "Its N is bonded to 1 Si of the surface.", "bonds_to_the_surface": {"adsorbate N (which had bonds to 2 C and 1 H) to surface Si": {"ang": [1.97], "bond_index_ICOBI": [0.54]}}, "height_of_its_lowest_N_over_the_outermost_Si_ang": 1.94, "its_most_changed_bonds_free_and_adsorbed_ang": {"C–N": [[1.455, 1.508], [1.455, 1.496]], "C–H": [[1.105, 1.09], [1.105, 1.092], [1.095, 1.09], [1.095, 1.091]]}, "angles_free_and_adsorbed_deg": {"at its bonded N": [[109.0, 109.0, 113.2], [107.5, 107.8, 112.1]]}, "largest_move_in_the_slab_but_for_H_ang": {"Co": 0.11}, "shortest_distance_to_its_periodic_images_ang": 6.09}, "parts_of_the_energy_eV": {"straining_the_slab": 0.07, "straining_the_adsorbate": 0.24, "between_its_periodic_images_without_the_slab": 0.0, "joining_the_two_in_those_shapes": -1.87}, "rVV10's_term_within_the_whole_eV": -0.43, "bader_charges_e": {"net_on_the_adsorbate's_atoms": -0.02, "at_its_closest_bonds_before_and_after": {"adsorbate N (which had bonds to 2 C and 1 H)": [-1.04, -1.26], "surface Si": [0.41, 0.85]}}, "dipole_of_the_free_adsorbate_debye": 0.85, "work_function_clean_and_covered_eV": [5.33, 3.89], "other_relaxed_structures": [{"binding": "Its N is bonded to 1 Co of the surface.", "closest_bonds": ["adsorbate N (which had bonds to 2 C and 1 H) to surface Co, 2.11 Å"], "energy_from_the_same_zero_eV": -0.97}], "structure": {"about": "In Å, from the slab's nearest atom, with z along the outward normal.", "cell_ang": [[11.259, 0.0, 0.0], [-5.629, 9.75, 0.0], [0.0, 0.0, 29.0]], "adsorbate": ["C 2.09 0.63 3.36", "C 1.27 -0.39 2.59", "N 0.05 0.22 1.95", "C -1.21 -0.18 2.64", "C -1.27 0.27 4.09", "H 2.43 1.43 2.69", "H 1.52 1.08 4.17", "H 2.97 0.15 3.77", "H 1.88 -0.84 1.80", "H 0.93 -1.20 3.23", "H 0.13 1.24 2.03", "H -1.28 -1.27 2.54", "H -2.03 0.25 2.07", "H -2.24 -0.02 4.50", "H -0.50 -0.18 4.71", "H -1.19 1.35 4.16"], "nearest_atoms_of_the_slab": ["Si 0.00 0.00 0.00", "Si -3.77 0.00 -0.04", "Si 3.76 0.01 -0.04", "Co -1.89 1.08 -0.72", "Si 1.86 -3.26 0.02", "Co 1.89 1.08 -0.73", "Si 1.89 -1.10 -1.40", "Si -1.87 -3.25 0.02", "Si 1.89 3.24 0.00", "Co 3.75 -2.18 -0.61", "Co 0.00 -2.17 -0.67", "Si -1.89 3.23 0.01", "Si 0.00 2.17 -1.41", "Si -1.89 -1.11 -1.40"]}}, "as_the_other_functionals_relaxed_it": {"rev-vdW-DF2": {"lattice_longer_by_percent": 0.8, "bond_from_its_N_to_Si_ang": 2.0}, "vdW-DF2": {"lattice_longer_by_percent": 3.1, "bond_from_its_N_to_Si_ang": 2.11}}, "orbital_levels_from_the_vacuum_eV": {"about": "An empty level within 1.2 eV of the vacuum is left out.", "r²SCAN+rVV10": {"free_adsorbate": {"highest_filled": -5.28}}}, "runs_below": "They are those on the slab with its adsorbate, and any that ran out of memory. The references' had like inputs, and are left out with their warnings. The first steps were stopped after six on purpose, which the DFT code can call a failure.", "run_times": ["relaxations with a learned potential, and not DFT (97 atoms): 31 s on one shared H100.", "search for poses with the learned potential PET-MAD-S 1.6.0 and D3 (97 atoms): 1,333 s on 16 vCPUs (AMD EPYC).", "r²SCAN+rVV10 first steps from several poses in the DFT code, 3 runs (97 atoms): 721 to 1,934 s each on 8 vCPUs (AMD EPYC, Intel Xeon).", "r²SCAN+rVV10 relaxation, 5 runs (97 atoms): 294 to 2,144 s each on 8 vCPUs (AMD EPYC, Intel Xeon).", "r²SCAN+rVV10 single point, 3 runs (97 atoms): 261 to 512 s each on 8 vCPUs (AMD EPYC).", "rev-vdW-DF2 relaxation (97 atoms): 647 s on 8 vCPUs (AMD EPYC).", "rev-vdW-DF2 single point (97 atoms): 85 s on 8 vCPUs (AMD EPYC).", "vdW-DF2 relaxation (97 atoms): 972 s on 8 vCPUs (AMD EPYC).", "vdW-DF2 single point (97 atoms): 120 s on 8 vCPUs (AMD EPYC)."]}